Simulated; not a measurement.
{"formula": "Zr6FeRu5", "space_group": "Immm", "property": "relaxed structure and formation energy", "method": {"name": "r²SCAN", "program": "dft", "known_error": "On magnetic metals in our tests, it missed measured formation enthalpies by 0.08 eV per atom and volumes by 2% on average. Its competing phases and elements may have used any of our builds. Put on one zero, their energies agreed within 0.13 meV per atom in nine of ten, but about one magnetic run in fifty ended in another state."}, "notes": ["A learned potential took the relaxation's first steps, and DFT finished it. No distortion of lower symmetry was looked for, except any that an order of spins or orbitals brings, so the crystal may be unstable against one.", "The hull is built from a list of measured and predicted phases of these elements, in the same method. Most of those were relaxed by a learned potential and then loosely by DFT, which in a few left the potential's cell as it was.", "In our tests the cohesive energies of 22 transition metals missed by 0.4 eV per atom on average, and a compound carries its elements' errors in proportion.", "The states at the Fermi level are averaged over about 0.1 eV.", "A label such as Zr1 counts that element's sites, in the structure's order.", "The formation energy is relative to ω-Zr (lower in r²SCAN than its usual form), ferromagnetic bcc Fe and hcp Ru.", "Our list of phases has no other structure of this formula, so none was compared.", "r²SCAN puts the magnetic metals Cr, Fe and Co too low in energy beside many of their compounds, so one that has been made can seem unstable, most of all where that element is among its competing phases. In our tests, the formation energies of CoSb, Co₂P, Zr₂Co, HfCo₂, FeGe, FeSi and Cr₃Si lay about 0.1 to 0.2 eV per atom above measured ones, but those of Pt's alloys with Cr or Fe (CrPt₃, FePt, FePt₃ and Fe₃Pt) lay about as far below.", "r²SCAN can give a metal moments that are too large, or that the real one lacks, and can choose the wrong order."], "structure": {"cell": {"a": 4.593, "b": 6.504, "c": 13.781}, "sites": [["Zr", "4g", 0, 0.2476, 0], ["Zr", "8l", 0, 0.2514, 0.3345], ["Fe", "2b", 0, 0.5, 0.5], ["Ru", "2c", 0.5, 0.5, 0], ["Ru", "4i", 0, 0, 0.1668], ["Ru", "4j", 0.5, 0, 0.3332]], "relaxed_in": "r²SCAN", "before_relaxation": {"source": "a calculated one from the Alexandria database", "space_group": "Immm", "cell": {"a": 4.622, "b": 6.526, "c": 13.841}, "sites": [["Zr", "4g", 0, 0.2468, 0], ["Zr", "8l", 0, 0.2517, 0.3349], ["Fe", "2b", 0, 0.5, 0.5], ["Ru", "2c", 0.5, 0.5, 0], ["Ru", "4i", 0, 0, 0.1666], ["Ru", "4j", 0.5, 0, 0.3334]]}}, "values": {"formation_energy_eV_per_atom": -0.6, "energy_above_hull_meV_per_atom": 25, "cohesive_energy_eV_per_atom": 6.46, "band_gap_eV": 0.0, "states_at_fermi_level_per_eV_per_atom": 0.31, "unenhanced_sommerfeld_coefficient_mJ_per_K2_per_mol_of_atoms": 0.73, "density_g_per_cm3": 8.94, "volume_Å3_per_atom": 17.15, "magnetic_order": "antiferromagnetic", "kind_of_order_is_decided_in_this_method": true, "net_moment_μB_per_formula_unit": 0.0, "dimensions_of_bonding": 3, "is_polar": false, "nearest_neighbours_Å": {"Zr–Fe": 2.8, "Zr–Ru": 2.81}, "neighbours": {"Zr1": "2 Fe at 2.80 Å, 6 Ru (2 at 2.81 and 4 at 2.82 Å) and 6 Zr (1 at 3.22, 4 at 3.24 and 1 at 3.28 Å)", "Zr2": "1 Fe at 2.80 Å, 7 Ru (3 at 2.81, 3 at 2.82 and 1 at 2.83 Å) and 6 Zr (1 at 3.23, 2 at 3.24 and 3 at 3.27 Å)", "Fe": "8 Zr at 2.80 Å and 6 Ru at 3.25 Å", "Ru1": "8 Zr (4 at 2.81 and 4 at 2.82 Å), 4 Ru at 3.25 Å and 2 Fe at 3.25 Å", "Ru2": "8 Zr (6 at 2.81 and 2 at 2.83 Å), 4 Ru at 3.25 Å and 2 Fe at 3.25 Å", "Ru3": "8 Zr at 2.82 Å and 6 Ru at 3.25 Å"}, "lowest_mixture_of_other_formulas": [{"formula": "ZrRu", "space_group": "Pm-3m", "share_of_atoms": 0.833, "formation_energy_eV_per_atom": -0.72, "structure_is_from": "the Materials Project"}, {"formula": "ZrFe2", "space_group": "Fd-3m", "share_of_atoms": 0.125, "formation_energy_eV_per_atom": -0.199, "structure_is_from": "the Materials Project"}, {"formula": "Zr", "share_of_atoms": 0.042}], "energy_above_that_mixture_meV_per_atom": 25}, "run_times": {"relaxation_and_ground_state": ["The learned potential PET-OMat, first guess at the structure, which DFT may not use (12 atoms): 11 s on 4 vCPUs (Intel Xeon).", "r²SCAN single point, 2 runs (12 atoms): 15 s (48 k-points, spin-polarised) and 15 s (240 k-points, light settings) on 4 vCPUs (AMD EPYC).", "r²SCAN single point, 14 runs (spin-polarised): from 10 s (12 atoms, 240 k-points, light settings) to 89 s (24 atoms, 240 k-points) on 16 vCPUs (AMD EPYC), summing to 7.3 min.", "r²SCAN relaxation, 4 runs (spin-polarised): from 25 s (12 atoms, 192 k-points, 5 steps) to 2.2 min (24 atoms, 240 k-points, 4 steps) on 16 vCPUs (AMD EPYC), summing to 4.5 min.", "r²SCAN single point with band energies (24 atoms, 240 k-points, bands at 175 k-points, spin-polarised): 2.8 min on 16 vCPUs (AMD EPYC).", "Together these used 3.9 vCPU-hours."]}}